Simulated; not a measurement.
{"formula": "NaTiVCl6", "space_group": "C2/c", "property": "effective masses", "method": {"name": "r²SCAN+U without spin–orbit coupling or phonons, as the bare bands' conductivity masses, averaged over each edge's carriers at 300 K", "program": "The DFT code and BoltzTraP2 26.3.1"}, "notes": ["A carrier's mass is the harmonic mean over directions.", "The distance to the next band is the least at one k-point, among the states within 0.1 eV of the edge.", "A density-of-states mass is that of one band with both spins which would hold as many carriers.", "The moments are held in their order, which a real crystal may have lost at 300 K. Another order, even of nearly the same energy, can halve or double a heavy mass.", "Values are capped at 50 mₑ. A heavier mass is only rough, and the interpolation's noise can make it far too light.", "These masses can depend strongly on the U, and with the same U two codes differed by a quarter in one of our tests. Real carriers in such a crystal may hop as small polarons, which are left out.", "Coordinates of k are in the reciprocal axes of the conventional cell.", "The remaining notes are on the crystal's structure and ground state.", "In our tests on five chlorides and bromides, the gap in r²SCAN with a U was up to 1.5 eV too narrow.", "r²SCAN+U can choose the wrong magnetic order, or give one to a crystal that really has none.", "With a U, an order of the d orbitals can distort a crystal far more than it really does."], "caution": "Some of these results are doubtful; see the notes after them.", "values": {"electron_mass_mₑ": 24, "electron_masses_by_direction_mₑ": {"at 5° from the normal to the bc plane": 12, "at 5° from c": 50, "along b": "over 50"}, "electron_density_of_states_mass_mₑ": 8.2, "effective_density_of_conduction_states_at_300_K_per_cm3": 5.8e+20, "conduction_bottom_at": "Γ", "distance_to_the_next_conduction_band_of_its_spin_eV": 0.0, "distance_to_the_conduction_bottom_of_the_other_spin_eV": 0.66, "hole_mass_mₑ": 17, "hole_masses_by_direction_mₑ": {"along a": 12, "along b": 15, "along c": 30}, "hole_density_of_states_mass_mₑ": 8.4, "effective_density_of_valence_states_at_300_K_per_cm3": 6.1e+20, "valence_top_at": "zone-boundary point k = (0.5, 0.5, −0.5)", "distance_to_the_next_valence_band_of_its_spin_eV": 0.0, "distance_to_the_valence_top_of_the_other_spin_eV": 2.25}, "structure": {"cell": {"a": 6.367, "b": 10.877, "c": 12.307, "beta": 90.1}, "sites": [["Na", "4a", 0, 0, 0], ["Ti", "4e", 0, 0.334, 0.25], ["V", "4e", 0, 0.6665, 0.25], ["Cl", "8f", 0.1422, 0.4972, 0.3651], ["Cl", "8f", 0.1747, 0.1811, 0.3627], ["Cl", "8f", 0.1816, 0.1758, 0.863]], "relaxed_in": "r²SCAN+U (U = 1.4 eV on Ti and 1 eV on V)", "starting_structure": "a calculated one from the Alexandria database"}, "ground_state": {"method": "r²SCAN+U", "program": "dft", "energy_above_hull_meV_per_atom": 0, "magnetic_order": "ferromagnetic", "kind_of_order_is_decided_in_this_method": false}, "notes_on_the_results": {"notes": ["Electrons, whose edge lies at Γ: 11.6 mₑ at 5° from the normal to the bc plane, 49.6 at 5° from c and 55 along b, with a harmonic mean of 24.1. Their density-of-states mass, that of one band with both spins which would hold as many carriers as all their valleys do, is 8.16 mₑ. At the edge's own wavevector, the next band of its spin lies 0.05 eV higher. Among the states within 0.1 eV of the edge, that vertical distance falls to zero. The other spin's edge lies about 0.66 eV higher.", "The gap of these bands, 1.24 eV, is well under HSE06's, 2.24, but HSE06 can overstate the gaps of such compounds, so either may be the nearer.", "The remaining notes are on the crystal's structure and ground state.", "The crystal's relaxation began in space group P-31c with 18 atoms in the primitive cell, and didn't keep that symmetry.", "The magnetic order is undecided, since the lowest states are too close to rank with confidence.", "The gap depends on the order: in r²SCAN+U and on the same k-points, another state, with opposed spins and no net moment, has a gap that is 0.06 eV wider."], "on_the_method": {"known_error": "We have no test on magnets or on bands as narrow as its electrons' and holes', whose masses depend strongly on the functional and the U, and whose real carriers often hop as small polarons."}}, "run_times": {"this_property": ["r²SCAN+U single point with band energies, 4 runs (18 atoms, 128 k-points, spin-polarised): from 24 s (bands at 39 k-points) to 1.9 min (bands at 320 k-points) on 16 vCPUs (Intel Xeon), summing to 4.4 min.", "BoltzTraP2, band interpolation and Boltzmann transport (18 atoms, 10 bands, 251 irreducible k-points): 4 s on 4 vCPUs (AMD EPYC).", "Together these used 71 vCPU-minutes."]}}